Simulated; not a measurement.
{"formula": "AuAlCr4S8", "space_group": "F-43m", "property": "magnetocrystalline anisotropy and orbital moments", "method": {"name": "r²SCAN with spin–orbit coupling, in the projected form, by second variation, without the spins' canting", "program": "dft", "known_error": "On insulators with first-row d³ or high-spin d⁵ ions in our tests, it missed the measured anisotropy by up to 0.35 meV per magnetic atom. On eight of those in the DFT code, second variation missed by up to 0.13 meV, which was half of that crystal's measured value, and gave the wrong sign for one with a tiny anisotropy. r²SCAN has no unique form for spins that can tilt. On 60 random magnets with small cells, in the DFT code but with older PAW data and coarser k-meshes, the spin–orbit part in its multicollinear form, which we trust less, differed from the projected form's by a median of 21%, and had the other sign for 6."}, "notes": ["In the calculated order, spins are parallel out to 3.48 Å, and opposed in 2/3 of the Cr–Cr pairs at 3.63 Å. The real crystal's pattern can be another.", "With so heavy an element, second variation can be a third off a self-consistent result.", "The anisotropy is for 0 K, and includes the dipolar energy. We haven't tested the orbital moments against measurements.", "An element's sites are numbered as they come in the structure.", "The remaining notes are on the crystal's structure and ground state.", "r²SCAN can choose the wrong magnetic order, or give one to a crystal that really has none."], "caution": "Some of these results are doubtful; see the notes after them.", "values": {"anisotropy_constant_MJ_per_m3": -0.051, "anisotropy_energy_meV_per_magnetic_atom": -0.02, "easy_plane_at_right_angles_to": "c", "direction_is_clear_of_the_known_error": false, "orbital_moments_μB": {"spins along c": {"Cr": -0.019, "S2": -0.002}, "spins along a": {"Cr": -0.018, "S2": -0.002}}}, "structure": {"cell": {"a": 10.063}, "sites": [["Au", "4a", 0, 0, 0], ["Al", "4c", 0.25, 0.25, 0.25], ["Cr", "16e", 0.6276, 0.6276, 0.6276], ["S", "16e", 0.3817, 0.3817, 0.3817], ["S", "16e", 0.8614, 0.8614, 0.8614]], "relaxed_in": "r²SCAN", "starting_structure": "a guess, made by putting other elements into another crystal's structure, and relaxing or resizing it with learned potentials"}, "ground_state": {"method": "r²SCAN", "program": "dft", "energy_above_hull_meV_per_atom": 12, "magnetic_order": "antiferromagnetic"}, "notes_on_the_results": {"notes": ["Spin–orbit coupling is added to the collinear state by second variation. In r²SCAN the spin moments within atomic spheres are Cr ±2.73, S2 ±0.10 μB. Without spin–orbit coupling, and on a rough k-mesh, the gap is about 1.4 eV.", "The spins come out lying in the plane at right angles to c. Along c they cost 0.0202 meV per magnetic atom more, so K = −0.051 MJ/m³, to within about 0.001 from the k-points and their smearing. K is less than semilocal functionals usually miss by in an insulator, so which direction is easier isn't settled. The order has less symmetry than the crystal, and this is for the domain whose spins are reversed by the shortest step along [011] and kept by that along [110].", "In meV per magnetic atom, the energy along a less that along c is made of +0.0077 from spin–orbit coupling in second variation and −0.0280 from the dipolar fields between the atoms (without a sample's shape). Half the change in each element's spin–orbit energy is Au −0.0055, Al −0.0001, Cr +0.0120, S +0.0001. That splits what two elements cause together equally between them, and would add up to the first part if second order were exact.", "Orbital moments are means over a site's atoms, projected on orthogonalised (Löwdin) atomic orbitals, in second variation, and positive where parallel to the atom's spin.", "The dipolar part is summed over the spin density of the run without spin–orbit coupling. It leaves out each atom's field on itself, taking an atom to be all the points that lie nearest to it. With touching spheres as the atoms, it would be −0.0281 meV per magnetic atom, in place of −0.0280.", "In its projected form, r²SCAN sees the spin density only along the direction that is being tested, so a tilt of the spins away from that direction has no exchange field. Symmetry lets the spins cant when they lie along some of these directions. The projected form leaves out the energy of that canting, which can exceed the whole anisotropy, and reverse its sign. Second variation in the multicollinear form, which includes canting but can also give an ion a false anisotropy, above all one of spin ½, would make the whole energy along a less that along c −0.0235 meV per magnetic atom, in place of −0.0202.", "The finest k-mesh has 256 points, with a smearing of 0.05 eV. The directions are compared by their free energies at that smearing. The PAW data and the cutoff, of 528 eV, are the defaults of the DFT code.", "The remaining notes are on the crystal's structure and ground state.", "In its magnetic order, a distortion strains the crystal by up to 0.3%, which is averaged out in the structure that is given.", "Without a U, the gap in r²SCAN of a compound with moments on an open d shell can be several times too narrow."]}, "run_times": {"this_property": ["r²SCAN single point (28 atoms, 32 k-points, spin-polarised): 26 s on 8 vCPUs (Intel Xeon).", "NumPy and SciPy, dipolar sum over the spin density: 20 s on 8 vCPUs (Intel Xeon).", "r²SCAN single point with force-theorem magnetic anisotropy, continued from the converged state, 3 runs (28 atoms, 32 k-points, spin-polarised): from 56 s to 3.6 min (256-point k-mesh for the non-self-consistent bands) on 8 vCPUs (Intel Xeon), summing to 7.1 min.", "Together these used 63 vCPU-minutes."]}}